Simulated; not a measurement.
{"fragment": "CH2C(O)CHC(O)O", "formula": "C4H3O3", "face": "Pt(111)", "about": "Part of a network of reactions for the thermal atomic layer deposition of Pt on itself. The slab was cut from the crystal at rev-vdW-DF2's lattice (a = 3.954 Å), and is 6.8 Å thick, with its lowest 50% of atoms held. In rev-vdW-DF2's tests of this slab with Cl, CO and an adatom, a finer k-mesh than the energies' moved an energy of adsorption by up to 0.02 eV (1.5%), a wider cell (where the site was the same) by 0.03 eV (1.7%), and more held layers by 0.04 eV (2.7%), where the percentages are of those energies' mean size.", "method": "Plane-wave PAW DFT. rev-vdW-DF2 made the structures and vibrations, from starts that learned potentials proposed, and r²SCAN+rVV10, optB88-vdW and RPBE are single points on those structures. optB88-vdW is close kin to rev-vdW-DF2, so their agreement shows little, and RPBE has no dispersion, so it binds large fragments too weakly. A star marks what is adsorbed. Each fragment is alone in its cell on a clean face, where a film that grows is crowded and rough. Energies are electronic, with no zero-point energy unless they say so. The slab is Pt76, with its lowest 38 atoms held, in a cell of 1.29 nm² by 25 Å, with a dipole correction. Its k-mesh is 2×2 shifted for structures and 3×3 shifted for energies, which are extrapolated from a Gaussian smearing of 0.2 eV. Each energy had a search for lower electronic states. rev-vdW-DF2's also tested for a magnet, and the other methods have spin only where it found one. Free molecules and solids were relaxed in rev-vdW-DF2 too, in cells and meshes of their own, and each method has one cutoff for them and the slab. Atoms count as bonded within 1.22 times the sum of their covalent radii plus 0.1 Å, and hollows of different stacking aren't told apart. Wavenumbers are with the slab held still, so by the reduced mass the stretch of a bond to one of its atoms is too low, by up to about half where that atom is much the lighter.", "search": "The learned potential PET-MAD relaxed 112 starts, which were made by docking it at random sites. It then tried 96 changes to the lowest. Another learned potential relaxed 144 more starts. DFT relaxed 3 of the proposed structures.", "known_errors": ["Against 9 binding energies of H, O and small molecules on Ru, Rh and Ir, derived from measurements, the mean absolute error was 0.33 eV (29% of the mean size) in rev-vdW-DF2, 0.49 (43%) in r²SCAN+rVV10, 0.33 (29%) in optB88-vdW and 0.29 (25%) in RPBE. In rev-vdW-DF2, all of them were too strong. RPBE's error is mostly that of NH₃ and two alkanes, which it binds too weakly or not at all. In rev-vdW-DF2, 7 differences between them of over 0.2 eV (0.61 on average) were 25% off, and 100% had the right sign. So rev-vdW-DF2 missed our pass mark (0.2 eV and 25%, with differences under 50% off and 85% right in sign). Trends between faces are barely tested. No measured case had a halogen, a precursor or a large ligand, or was on Mo or a compound.", "A random 75 early fragments were searched again, about three times as hard and from another seed. In rev-vdW-DF2 that found a state over 0.1 eV lower (3% of a mean formation energy) in 6 of them, by at most 0.8 eV. The larger ones among them had had about 50 to 65 starts on PET-MAD, where later ones have 112."], "first_starts_that_became_something_else_on_PET-MAD": {"cyclo[C(O)CH(C(O)2)CH2]*": 3, "cyclo[C(O)CH(C(CH2)(O))O]*": 2}, "formation_energy_eV": {"reaction": "4 CH4(g) + 3 H2O(g) → CH2C(O)CHC(O)O* + 9.5 H2(g)", "rev-vdW-DF2": 5.65, "r²SCAN+rVV10": 5.99, "optB88-vdW": 5.51, "RPBE": 7.85, "range": "2.34 eV, 37% of their mean size (0.48 eV without RPBE)", "signs": "agree"}, "in_rev-vdW-DF2": {"bonded": "C to 1 Pt (×2); O to 1 Pt (×2)", "bonds_to_the_slab_Å": {"C1–Pt(s)": [2.12], "O5–Pt(s)": [2.12], "C6–Pt(s)": [2.11], "O10–Pt(s)": [2.04]}, "own_bonds_Å": {"C1–C4": 1.46, "C4–O5": 1.29, "C4–C6": 1.48, "C6–C8": 1.52, "C8–O9": 1.22, "C8–O10": 1.32}, "bader_charge_e": -0.63, "bader_charges_e": {"C1": -0.06, "C4": 0.75, "O5": -1.02, "C6": -0.07, "C8": 1.59, "O9": -1.05, "O10": -0.97}, "work_function_eV": {"clean": 5.95, "with_it": 6.28}, "d_band_centre_of_the_bonded_atoms_when_clean_eV": -2.18, "largest_move_of_a_slab_atom_Å": 0.12, "wavenumbers_cm-1": "50 94 124 129 190 278 292 305 371 419 484 568 637 675 725 774 863 900 970 989 1003 1146 1214 1276 1341 1414 1635 2996 3018 3081", "poses_and_their_eV_above_it_on_the_structures_mesh": [["C to 1 Pt (×2); O to 1 Pt (×2)", 0.0], ["C to 1 Pt (×2); O to 1 Pt (×2)", 0.02], ["C to 1 Pt (×2); O to 1 Pt (×3)", 0.1]], "structure_Å": "C1 0.00 0.00 2.22; H2 -0.71 0.73 2.63; H3 1.02 0.11 2.61; C4 -0.46 -1.38 2.18; O5 0.41 -2.34 2.11; C6 -1.90 -1.72 2.17; H7 -2.53 -0.96 2.66; C8 -2.19 -3.09 2.78; O9 -2.48 -3.12 3.97; O10 -2.05 -4.20 2.10; Pt(s) 0.08 0.22 0.11; Pt(s) 0.48 -2.67 0.02; Pt(s) -2.21 -1.51 0.09; Pt(s) -1.87 -4.30 0.08"}, "run_times": ["a search for a fragment's poses with the learned potential PET-MAD (86 atoms): 1,010 s on 16 vCPUs (Intel Xeon).", "relaxations with a learned potential, and not DFT (86 atoms): 22 s on one shared H100.", "rev-vdW-DF2 relaxation of a slab, 4 runs (76 to 86 atoms): 85 to 708 s each on 16 vCPUs (AMD EPYC, Intel Xeon).", "rev-vdW-DF2 single point on a slab, with a search for lower electronic states, 3 runs (76 to 86 atoms): 26 to 1,328 s each on 16 vCPUs (AMD EPYC, Intel Xeon).", "r²SCAN+rVV10 single point on a slab, with a search for lower electronic states, 2 runs (76 to 86 atoms): 201 to 351 s each on 16 vCPUs (AMD EPYC, Intel Xeon).", "optB88-vdW single point on a slab, with a search for lower electronic states, 2 runs (76 to 86 atoms): 106 to 191 s each on 16 vCPUs (AMD EPYC, Intel Xeon).", "RPBE single point on a slab, with a search for lower electronic states, 2 runs (76 to 86 atoms): 50 to 88 s each on 16 vCPUs (AMD EPYC, Intel Xeon).", "rev-vdW-DF2 force constants of an adsorbate by finite differences in the DFT code, 2 runs (86 atoms): 735 to 776 s each on 16 vCPUs (AMD EPYC)."]}